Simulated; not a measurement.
{"formula": "HfVO4F", "space_group": "C2/m", "property": "Seebeck coefficient against doping and temperature", "of": {"carriers": "holes"}, "method": {"name": "Boltzmann equation at a constant relaxation time, on r²SCAN's bands with spin–orbit coupling", "program": "The DFT code and BoltzTraP2 26.3.1", "known_error": "In our only tests with gaps over 1 eV in r²SCAN, on three oxides and TiCoSb, whose gaps reach 2.2 eV, it fell short of all 14 measured coefficients, typically by a third."}, "notes": ["BoltzTraP2 interpolated the bands from 128 k-points that symmetry leaves distinct, and misses further points near the edges by about 1 meV.", "Each mass is that of one parabolic band with as many holes and the same conductivity or Seebeck coefficient.", "While one sign of carrier conducts, the coefficient depends on how the relaxation time changes with energy, and not on its length. The second set of values has scattering in proportion to the density of states, which in doped crystals missed measurements by more, nearly always falling short, and sometimes had the wrong sign.", "Doping only moves the Fermi level in the static crystal's bands, which is crude at 10²¹ per cm³. Phonon drag and polarons are left out, and whether the crystal can be so doped or so heated isn't calculated.", "The remaining notes are on the crystal's structure and ground state.", "In our tests on thirteen oxides of pentavalent V, the gap in r²SCAN was from 13% narrower than the measured one to 30% wider, and more often wider."], "caution": "Some of these results are doubtful; see the notes after them.", "values": {"net_doping_per_cm3": [1e+18, 1e+19, 1e+20, 1e+21], "seebeck_coefficient_microvolt_per_K": {"300 K": [783, 585, 386, 185], "600 K": [804, 606, 407, 203], "900 K": [816, 618, 419, 216]}, "seebeck_coefficient_with_scattering_by_density_of_states_microvolt_per_K": {"300 K": [784, 585, 387, 192], "600 K": [813, 615, 416, 213], "900 K": [831, 633, 434, 232]}, "seebeck_coefficient_by_axis_microvolt_per_K": {"best conducting": {"300 K": [795, 597, 398, 197], "600 K": [811, 613, 414, 209], "900 K": [815, 616, 417, 213]}, "second": {"300 K": [746, 547, 348, 140], "600 K": [768, 570, 371, 165], "900 K": [797, 599, 400, 200]}, "third": {"300 K": [799, 601, 402, 200], "600 K": [847, 651, 453, 256], "900 K": [985, 788, 591, 402]}}, "conductivity_over_relaxation_time_1e18_per_ohm_m_s": {"300 K": [0.0033, 0.033, 0.32, 3.1], "600 K": [0.0023, 0.023, 0.23, 2.2], "900 K": [0.0018, 0.018, 0.18, 1.7]}, "conductivity_over_relaxation_time_by_axis_1e18_per_ohm_m_s": {"best conducting": {"300 K": [0.0073, 0.073, 0.73, 7.1], "600 K": [0.0057, 0.057, 0.56, 5.4], "900 K": [0.0044, 0.044, 0.44, 4.2]}, "second": {"300 K": [0.0024, 0.024, 0.23, 2.0], "600 K": [0.0012, 0.012, 0.12, 1.1], "900 K": [0.00083, 0.0083, 0.082, 0.73]}, "third": {"300 K": [0.00013, 0.0013, 0.013, 0.13], "600 K": [0.00011, 0.0011, 0.011, 0.1], "900 K": [0.00014, 0.0014, 0.014, 0.14]}}, "fermi_level_below_the_valence_band_top_eV": {"300 K": [-0.19, -0.13, -0.07, 0.0], "600 K": [-0.41, -0.29, -0.18, -0.05], "900 K": [-0.65, -0.47, -0.29, -0.1]}, "conductivity_mass_in_electron_masses": {"300 K": [8.7, 8.7, 8.7, 9.2], "600 K": [12, 12, 12, 13], "900 K": [16, 16, 16, 17]}, "seebeck_mass_in_electron_masses": {"300 K": [9.4, 9.4, 9.3, 8.4], "600 K": [5.5, 5.5, 5.5, 4.9], "900 K": [4.1, 4.1, 4.0, 3.7]}, "highest_power_factor_over_relaxation_time_1e10_W_per_m_K2_s": {"300 K": 10, "600 K": 9.0, "900 K": 7.8}, "doping_at_that_power_factor_per_cm3": {"300 K": 1e+21, "600 K": 1e+21, "900 K": 1e+21}, "seebeck_coefficient_at_that_power_factor_microvolt_per_K": {"300 K": 188, "600 K": 203, "900 K": 216}, "gap_of_these_bands_eV": 3.15}, "structure": {"cell": {"a": 8.967, "b": 6.745, "c": 6.49, "beta": 108.62}, "sites": [["Hf", "4i", 0.2147, 0, 0.1036], ["V", "4i", 0.3473, 0, 0.7097], ["O", "4i", 0.2523, 0, 0.4434], ["O", "4i", 0.4573, 0, 0.2341], ["O", "8j", 0.2071, 0.3079, 0.1509], ["F", "4i", 0.0158, 0, 0.8301]], "relaxed_in": "r²SCAN", "starting_structure": "a calculated one from the Alexandria database"}, "ground_state": {"method": "r²SCAN", "program": "dft", "energy_above_hull_meV_per_atom": 10, "magnetic_order": "none"}, "notes_on_the_results": {"notes": ["The holes are so heavy that they may hop rather than move in bands, which the calculation assumes.", "The bands have a gap of 3.15 eV, against a gap of 3.15 eV without spin–orbit coupling.", "Within 0.3 eV of their top, the valence bands have maxima at Γ (one valley) and at the zone-boundary point k = (0, 0, 0.5) (one valley, 0.29 eV lower). Here k is in the reciprocal axes of the conventional cell. Valleys with a barrier of under 15 meV between them count as one.", "The values without an axis are for grains of all orientations side by side. In so low a symmetry the axes are the conductivity's principal ones, which are found anew at each doping and temperature. It can conduct under 5% as well along the third as it does at best, so the coefficient there is of little use.", "The highest power factor is sought among the dopings of 10¹⁷ to 10²¹ per cm³ that give the coefficient the carriers' own sign, and leave the Fermi level within 0.5 eV of the gap. At 600 and 900 K it is still rising at one of those limits."]}, "run_times": {"this_property": ["r²SCAN+SOC single point with band energies, 2 runs (14 atoms, 48 k-points): 25 s (bands at 70 k-points) and 30 s (bands at 98 k-points) on 16 vCPUs (Intel Xeon).", "BoltzTraP2, band interpolation and Boltzmann transport (14 atoms, 11 bands, 128 irreducible k-points): 5 s on 4 vCPUs (Intel Xeon).", "BoltzTraP2, band interpolation and search for valleys (14 atoms, 11 bands, 128 irreducible k-points): 3 s on 4 vCPUs (Intel Xeon).", "Together these used 15 vCPU-minutes."]}}